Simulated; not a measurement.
{"formula": "Ti4Pt3Cu4", "space_group": "Immm", "property": "Bader charges", "method": {"name": "r²SCAN, with Bader's analysis of the density", "program": "our DFT code", "known_error": "In our tests on over 100 crystals, our DFT code's and VASP's mean charges of an element differed by 0.01 e in the median, and by about 0.3 e at most, in perchlorates, where our DFT code's match a calculation with all the electrons."}, "notes": ["Sites are numbered by element in the order of the structure's list, and are given only where an element's atoms differ by 0.05 e or more.", "A Bader charge is not an oxidation state: in a salt it's usually smaller, and in an alloy it also counts how the atoms share the space.", "Our own script averages the atoms' charges, and gives any maximum of the density on a bond between two like atoms of a non-metal or metalloid to those atoms.", "Electrons between the atoms, as in an electride, count as an atom's unless the density has a maximum there.", "The values leave out spin–orbit coupling."], "caution": "The crystal's structure or ground state is in some doubt; see the notes after the results.", "structure": {"cell": {"a": 2.792, "b": 3.726, "c": 29.869}, "sites": [["Ti", "4i", 0, 0, 0.1833], ["Ti", "4i", 0, 0, 0.4511], ["Pt", "2a", 0, 0, 0], ["Pt", "4i", 0, 0, 0.3615], ["Cu", "4i", 0, 0, 0.0927], ["Cu", "4i", 0, 0, 0.2692]], "relaxed_in": "r²SCAN", "starting_structure": "a calculated one from the Alexandria database"}, "values": {"mean_charges_e": {"Ti": 1.4, "Pt": -1.4, "Cu": -0.35}, "charges_of_unlike_sites_e": {"Pt1": -1.66, "Pt2": -1.27, "Cu1": -0.22, "Cu2": -0.49}, "mean_basin_volumes_Å3": {"Ti": 9.8, "Pt": 20.6, "Cu": 13.5}}, "ground_state": {"method": "r²SCAN", "program": "our DFT code", "energy_above_hull_meV_per_atom": 31, "magnetic_order": "antiferromagnetic", "kind_of_order_is_decided_in_this_method": false}, "notes_on_the_results": {"notes": ["The remaining notes are on the crystal's structure and ground state.", "The magnetic order is undecided, since the lowest states are too close to rank with confidence. DFT often gives a metal weak moments that the real one lacks, so this one's may not be real."]}, "run_times": {"this_property": ["Our DFT code, r²SCAN single point with Bader charges (22 atoms, 324 k-points, spin-polarised): 3.8 min on 16 vCPUs (AMD EPYC)."]}}